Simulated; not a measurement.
{"formula": "C6H3N5", "space_group": "P2_1/c", "property": "spin–orbit splittings at the band edges", "method": {"name": "r²SCAN with spin–orbit coupling", "program": "dft", "known_error": "In our tests on 11 semiconductors with no atom heavier than tellurium, r²SCAN's split-off energies were typically 5% under the measured ones (in Carrier and Wei, arXiv:cond-mat/0403409), while its gaps are usually too narrow, and its spin splittings have had only one test against measurement (Sakano et al., arXiv:1205.3005)."}, "notes": ["The bands, and so the gap, were made self-consistent with spin–orbit coupling, with no atom moved.", "The crystal has an inversion, which with time reversal keeps every level twofold, so no band's spins are split.", "Coordinates of k are in the reciprocal axes of the conventional cell.", "The remaining notes are on the crystal's structure and ground state.", "In a crystal of molecules, the gap in r²SCAN+rVV10 was typically 35 to 45% narrower than by G₀W₀ in our tests."], "structure": {"cell": {"a": 8.706, "b": 10.154, "c": 6.988, "beta": 99.51}, "sites": [["C", "4e", 0.0808, 0.0138, 0.2405], ["C", "4e", 0.0805, 0.539, 0.2705], ["C", "4e", 0.1492, 0.6007, 0.8205], ["C", "4e", 0.1764, 0.1061, 0.165], ["C", "4e", 0.3096, 0.6236, 0.8278], ["C", "4e", 0.4011, 0.5334, 0.7548], ["H", "4e", 0.0771, 0.6727, 0.878], ["H", "4e", 0.3619, 0.7138, 0.8895], ["H", "4e", 0.4751, 0.0419, 0.7459], ["N", "4e", 0.149, 0.2219, 0.0774], ["N", "4e", 0.2128, 0.5582, 0.2818], ["N", "4e", 0.2872, 0.2378, 0.5379], ["N", "4e", 0.3307, 0.0778, 0.1755], ["N", "4e", 0.398, 0.1787, 0.0935]], "relaxed_in": "r²SCAN+rVV10", "starting_structure": "a measured one from the Crystallography Open Database"}, "values": {"r²SCAN_gap_without_the_coupling_eV": 3.11, "r²SCAN_gap_with_the_coupling_eV": 3.11, "valence_top_at": "near k = (0.29, 0, 0.21)", "conduction_bottom_at": "near k = (0, 0.29, 0)", "valence_spin_splitting_meV": 0, "valence_spin_splitting_coefficient_α_eV_Å": 0, "conduction_spin_splitting_meV": 0, "conduction_spin_splitting_coefficient_α_eV_Å": 0}, "ground_state": {"method": "r²SCAN+rVV10", "program": "dft", "energy_above_hull_meV_per_atom": 381, "magnetic_order": "none"}, "notes_on_the_results": {"notes": ["Without the coupling, neither edge is a threefold level that lies clear of the other bands, so no split-off energy is given."]}, "run_times": {"this_property": ["r²SCAN single point, 2 runs (56 atoms): 5 s (20 k-points) and 23 s (72 k-points) on 16 vCPUs.", "r²SCAN single point with band energies, 3 runs (56 atoms, 20 k-points): from 9 s (bands at 25 k-points) to 21 s (bands at 70 k-points) on 16 vCPUs (AMD EPYC), summing to 42 s.", "r²SCAN+SOC single point with band energies (56 atoms, 20 k-points, with a search for the band edges over many further k-points): 60 s on 16 vCPUs (Intel Xeon).", "Together these used 35 vCPU-minutes."]}}